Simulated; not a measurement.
{"formula": "BaRu2O6", "space_group": "Pbam", "property": "band gap and magnetic moments under pressure", "method": {"name": "r²SCAN, from cells of slightly less and more volume with the shape and atoms relaxed, at 0 K", "program": "dft", "known_error": "In our tests of r²SCAN on nine mostly stiff crystals without moments, the gap's dE/d ln V was on average 1.0 eV from the measured one and its dE/dP 7 meV per GPa, though a soft crystal's error per GPa can be many times that, and those tests say nothing of a magnet's slopes."}, "notes": ["The remaining notes are on the crystal's structure and ground state.", "r²SCAN can choose the wrong magnetic order, or give one to a crystal that really has none."], "caution": "Some of these results are doubtful; see the notes after them.", "values": {"gap_slope_with_pressure_meV_per_GPa": -4.8, "gap_slope_with_log_volume_eV": 0.66, "least_direct_gap_slope_with_log_volume_eV": 0.57, "log_moment_slope_with_log_volume": 0.28, "hydrostatic_bulk_modulus_GPa": 137}, "structure": {"cell": {"a": 6.037, "b": 10.097, "c": 3.815}, "sites": [["Ba", "2a", 0, 0, 0], ["Ru", "4h", 0.0758, 0.3549, 0.5], ["O", "4g", 0.0846, 0.3519, 0], ["O", "4h", 0.1177, 0.7973, 0.5], ["O", "4h", 0.1935, 0.5357, 0.5]], "relaxed_in": "r²SCAN", "starting_structure": "a calculated one from the Open Quantum Materials Database"}, "ground_state": {"method": "r²SCAN", "program": "dft", "energy_above_hull_meV_per_atom": 62, "band_gap_eV": 0.45, "magnetic_order": "antiferromagnetic"}, "notes_on_the_results": {"notes": ["With 2% less and more volume (steps of 0.02 in ln V), and the shape and atoms relaxed, in the same magnetic order, the pressure changes by +2.88 and −2.62 GPa, which is a bulk modulus of 137 GPa. Each 1% of volume changes a by 0.17%, b by 0.62% and c by 0.21%.", "The r²SCAN gap changes by −13 meV when squeezed and by +13 meV when stretched, so dE/d ln V is 0.66 eV and dE/dP is −4.8 meV per GPa.", "The least direct gap changes by −12 meV when squeezed and by +11 meV when stretched, so its dE/d ln V is 0.57 eV and its dE/dP is −4.2 meV per GPa.", "The integral of the spin density's size, which is 0.42 μB per atom, changes by −0.60% when squeezed and by +0.54% when stretched, so d ln m/d ln V is 0.28.", "A slope of under 1 eV in the volume is within the method's error, so even its sign is unsure.", "The remaining notes are on the crystal's structure and ground state.", "The crystal lies 62 meV per atom above another structure of this formula, one built by analogy with a form of SrRu₂O₆, in space group P-31m.", "Without a U, the gap in r²SCAN of a compound with moments on an open d shell can be several times too narrow.", "The ground state leaves out spin–orbit coupling, which is strong on Ru, and can change or remove the moments, and with them the order and any gap."]}, "run_times": {"this_property": ["r²SCAN relaxation in a fixed cell, 6 runs (36 atoms, 80 k-points, spin-polarised): from 41 s (1 step) to 84 s (5 steps) on 16 vCPUs (AMD EPYC), summing to 6.5 min.", "r²SCAN single point with band energies, 3 runs (36 atoms, 80 k-points, bands at 55 k-points, spin-polarised): 36 to 57 s each on 16 vCPUs (AMD EPYC), summing to 2.4 min.", "Together these used 2.4 vCPU-hours."]}}